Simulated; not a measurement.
{"material": "P6₃/mmc Ti(0001) on Pm-3m PrHg(110)", "family": "joints between two conductors", "design": {"substrate": "PrHg", "film": "Ti", "fit": 1}, "method": "One abrupt interface between two stoichiometric slabs in vacuum, at 0 K, with the film strained to the substrate. Indices are on the axes of each space group's standard setting. Each crystal was relaxed beforehand in r²SCAN+rVV10 in VASP. The learned potential PET-MAD ranked its faces and endings, and with D3 chose the arrangement, and but for magnetic metals and some other magnets set the film's thinning and inner displacements and each slab's far face, which DFT holds as they are. r²SCAN+rVV10 in our DFT code (PAW, 480 eV, dipole correction) relaxed up to 6 Å on each side of the interface, and the same atoms of each slab alone, for up to three pairs of endings. The values are those of the pair with the highest work of separation less the cost of its two cuts, which is the potential's less what the bare slabs gain in DFT.", "check_against_measurements": {"summary": "The works were compared with published values for 30 pairs. The 6 pairs of solid elements, whose values rest on estimated surface energies, were 0.27 J/m² off (root mean square), but the 24 of a metal on a carbide, nitride or boride, mostly measured as liquid drops and then raised by 28% (the median by which the solid metals' calculated surface energies exceed their liquids' measured surface tensions), were 1.3 J/m² too high on average, and their differences hardly beat predicting none (1.15 against 1.26 J/m²). The work functions of 41 faces, nearly all of elements, were 0.31 eV off, and 0.11 eV too low on average. Works between other compounds, and the distance, are unchecked. About a fifth of the library was added after this comparison: most of its magnets, ordered alloys and semimetals, every crystal of over 24 atoms, and those with Pr, Nd or a noble gas.", "properties": {"work of separation": {"bar": "missed, with an error in a change of 1.18 J/m², against a bar of 0.45 and 1.44 for predicting no change", "least_change_taken_as_resolved": "1.45 J/m²"}, "contact potential": {"bar": "missed, with an error in a change of 0.41 eV, against a bar of 0.30 and 0.82 for predicting no change", "least_change_taken_as_resolved": "0.45 eV"}}}, "warnings": ["The 4f electrons of Pr are held in the core, as for a trivalent atom, by pslibrary's PAW files with an added f projector that was set by agreement with VASP.", "Nothing tests how far the two crystals would react in time, or whether this interface could be grown. Other faces, endings or oxygen contents can give very different values."], "substrate": {"formula": "PrHg", "space_group": "Pm-3m", "lattice_lengths_A": [3.825, 3.825, 3.825], "face": "(110)", "cells_in_the_ending": 1, "outer_planes_before_relaxing": "PrHg, PrHg at 2.7 Å", "on_the_relaxed_bare_face": "each element's outermost atom lies at a depth of 0.0 Å for Pr and 0.0 Å for Hg", "bare_work_function_eV": 3.42}, "film": {"formula": "Ti", "space_group": "P6_3/mmc", "lattice_lengths_A": [2.93, 2.93, 4.638], "face": "(0001)", "cells_in_the_ending": 1, "outer_planes_before_relaxing": "Ti, Ti at 2.3 Å", "note": "The lattice lengths are the unstrained crystal's, and the bare levels the strained film's.", "bare_work_function_eV": 4.65}, "fit": "11 cells of Ti(0001) on 4 of PrHg(110), with [5-4-10] along [001], in 82.8 Å² and 95 atoms; the film is strained by +3.9% and −2.6% in the plane and −0.9% along its normal", "values": {"work_of_separation_J_per_m2": 2.74, "shortest_distance_across_A": 2.76, "contact_potential_eV": 1.22}, "standard_errors": {}, "definitions": {"work_of_separation_J_per_m2": "The energy to part the interface into two relaxed slabs, with the film still strained.", "shortest_distance_across_A": "The shortest distance between an atom of the substrate and one of the film.", "contact_potential_eV": "The film's work function less the substrate's, on the bare faces that join."}, "search": ["the learned potential PET-MAD, with D3's dispersion, relaxed 32 placings, and has a work of separation of 2.92 J/m² for this one", "PrHg ends, before relaxing and in one cell of its face, in PrHg, PrHg at 2.7 Å", "Ti ends, before relaxing and in one cell of its face, in Ti, Ti at 2.3 Å", "the potential has no spin, and was given La in place of Pr"], "other_endings": [], "bonding": "shortest distance across 2.76 Å (Ti–Hg, the film's atom first); contacts within 1.17 times their covalent radii and 0.7 Å of both atoms' shortest: Ti–Hg 13.3 per nm² at 2.76–3.29 Å, Ti–Pr 9.7 per nm² at 2.88–3.54 Å", "structure": {"cell_A": [[7.65, 0.0, 0.0], [0.0, 10.819, 0.0], [0.0, 0.0, 36.0]], "symbols": "Pr Hg Pr Hg Pr Hg Pr Hg Pr Hg Pr Hg Pr Hg Pr Hg Pr Hg Pr Hg Pr Hg Pr Hg Pr Hg Pr Hg Pr Hg Pr Hg Pr Hg Pr Hg Pr Hg Pr Hg Ti Ti Ti Ti Ti Ti Ti Ti Ti Ti Ti Ti Ti Ti Ti Ti Ti Ti Ti Ti Ti Ti Ti Ti Ti Ti Ti Ti Ti Ti Ti Ti Ti Ti Ti Ti Ti Ti Ti Ti Ti Ti Ti Ti Ti Ti Ti Ti Ti Ti Ti Ti Ti Ti Ti", "substrate_atoms": 40, "positions_from_the_learned_potential_A": [[7.65, 10.8, 6.56], [1.91, 2.69, 6.75], [0.0, 2.7, 9.48], [1.92, 0.0, 9.24], [0.0, 0.0, 12.19], [1.91, 2.7, 12.19], [7.57, 2.68, 15.26], [1.85, 0.01, 14.9], [7.59, 0.17, 17.84], [2.23, 2.7, 17.86], [7.65, 5.39, 6.56], [1.91, 8.1, 6.75], [0.0, 8.11, 9.48], [1.92, 5.41, 9.24], [0.0, 5.41, 12.19], [1.91, 8.11, 12.19], [0.02, 8.12, 15.18], [1.85, 5.39, 14.86], [0.09, 5.05, 17.76], [1.8, 8.12, 17.96], [3.82, 10.8, 6.56], [5.73, 2.69, 6.75], [3.83, 2.7, 9.48], [5.75, 0.0, 9.24], [3.83, 0.0, 12.19], [5.74, 2.7, 12.19], [3.76, 2.7, 14.93], [5.78, 10.81, 14.85], [3.88, 10.56, 17.6], [5.33, 2.7, 17.87], [3.82, 5.39, 6.56], [5.73, 8.1, 6.75], [3.83, 8.11, 9.48], [5.75, 5.41, 9.24], [3.83, 5.41, 12.19], [5.74, 8.11, 12.19], [3.82, 8.11, 15.0], [5.8, 5.4, 14.86], [3.87, 5.67, 17.54], [6.03, 7.93, 17.96], [5.67, 5.85, 29.44], [6.74, 4.59, 27.28], [5.72, 5.82, 24.94], [6.76, 4.59, 22.64], [5.74, 5.84, 20.35], [0.11, 7.82, 29.44], [1.18, 6.55, 27.28], [0.16, 7.78, 24.94], [1.19, 6.6, 22.62], [0.13, 7.8, 20.28], [2.89, 6.83, 29.44], [3.96, 5.57, 27.28], [2.94, 6.8, 24.94], [3.96, 5.56, 22.6], [2.92, 6.83, 20.38], [7.06, 10.77, 29.44], [0.49, 9.5, 27.28], [7.11, 10.74, 24.94], [0.5, 9.47, 22.64], [7.05, 10.76, 20.58], [2.19, 9.78, 29.44], [3.27, 8.52, 27.28], [2.24, 9.75, 24.94], [3.27, 8.51, 22.61], [2.21, 9.81, 20.37], [4.98, 8.8, 29.44], [6.05, 7.54, 27.28], [5.03, 8.77, 24.94], [6.06, 7.56, 22.57], [4.95, 8.86, 20.38], [6.37, 2.9, 29.44], [7.44, 1.63, 27.28], [6.42, 2.87, 24.94], [7.43, 1.68, 22.66], [6.5, 2.92, 20.35], [1.5, 1.91, 29.44], [2.57, 0.65, 27.28], [1.55, 1.88, 24.94], [2.56, 0.64, 22.64], [1.51, 1.81, 20.39], [4.28, 0.93, 29.44], [5.35, 10.49, 27.28], [4.33, 0.9, 24.94], [5.33, 10.48, 22.68], [4.3, 0.94, 20.43], [0.8, 4.87, 29.44], [1.88, 3.6, 27.28], [0.85, 4.83, 24.94], [1.94, 3.56, 22.6], [0.91, 4.89, 20.53], [3.59, 3.88, 29.44], [4.66, 2.62, 27.28], [3.63, 3.85, 24.94], [4.69, 2.65, 22.57], [3.65, 3.88, 20.29]], "relaxed_positions_A": [[7.65, 10.8, 6.56], [1.91, 2.69, 6.75], [0.0, 2.7, 9.48], [1.92, 0.0, 9.24], [0.0, 0.0, 12.19], [1.91, 2.7, 12.19], [7.58, 2.79, 15.1], [1.72, 0.01, 14.83], [7.45, 0.07, 17.72], [2.05, 2.78, 17.72], [7.65, 5.39, 6.56], [1.91, 8.1, 6.75], [0.0, 8.11, 9.48], [1.92, 5.41, 9.24], [0.0, 5.41, 12.19], [1.91, 8.11, 12.19], [0.04, 8.03, 15.15], [1.92, 5.37, 14.75], [-0.03, 5.13, 17.67], [1.88, 8.13, 17.81], [3.82, 10.8, 6.56], [5.73, 2.69, 6.75], [3.83, 2.7, 9.48], [5.75, 0.0, 9.24], [3.83, 0.0, 12.19], [5.74, 2.7, 12.19], [3.77, 2.58, 14.91], [5.87, 10.83, 14.77], [3.69, 10.69, 17.57], [5.26, 2.72, 17.8], [3.82, 5.39, 6.56], [5.73, 8.1, 6.75], [3.83, 8.11, 9.48], [5.75, 5.41, 9.24], [3.83, 5.41, 12.19], [5.74, 8.11, 12.19], [3.85, 8.26, 14.88], [5.69, 5.46, 14.79], [3.74, 5.58, 17.41], [5.81, 7.89, 17.78], [5.74, 5.88, 29.31], [6.82, 4.62, 27.15], [5.79, 5.85, 24.82], [6.8, 4.56, 22.54], [5.81, 5.81, 20.27], [0.18, 7.85, 29.31], [1.25, 6.59, 27.15], [0.23, 7.82, 24.82], [1.26, 6.61, 22.5], [0.19, 7.78, 20.13], [2.96, 6.87, 29.31], [4.03, 5.6, 27.15], [3.01, 6.83, 24.82], [4.01, 5.56, 22.51], [3.0, 6.82, 20.29], [7.13, 10.8, 29.31], [0.56, 9.54, 27.15], [7.18, 10.77, 24.82], [0.6, 9.39, 22.51], [7.14, 10.8, 20.57], [2.27, 9.82, 29.31], [3.34, 8.55, 27.15], [2.31, 9.79, 24.82], [3.38, 8.49, 22.49], [2.3, 9.82, 20.3], [5.05, 8.83, 29.31], [6.12, 7.57, 27.15], [5.1, 8.8, 24.82], [6.15, 7.52, 22.44], [5.07, 8.9, 20.27], [6.44, 2.93, 29.31], [7.51, 1.67, 27.15], [6.49, 2.9, 24.82], [7.52, 1.73, 22.56], [6.57, 2.9, 20.23], [1.57, 1.95, 29.31], [2.64, 0.68, 27.15], [1.62, 1.92, 24.82], [2.59, 0.62, 22.56], [1.59, 1.78, 20.27], [4.35, 0.96, 29.31], [5.42, 10.52, 27.15], [4.4, 0.93, 24.82], [5.39, 10.44, 22.59], [4.38, 0.9, 20.4], [0.87, 4.9, 29.31], [1.95, 3.64, 27.15], [0.92, 4.87, 24.82], [2.04, 3.51, 22.47], [0.94, 4.89, 20.44], [3.66, 3.92, 29.31], [4.73, 2.65, 27.15], [3.71, 3.88, 24.82], [4.78, 2.63, 22.46], [3.72, 3.88, 20.21]], "largest_force_eV_per_A": 0.026}, "run_times": ["structure search with the learned potential PET-MAD and D3 (95 atoms): 91 s on 16 vCPUs (Intel Xeon).", "r²SCAN+rVV10 relaxation of a slab in our DFT code, 3 runs (40 to 95 atoms): 55 to 461 s each on 16 vCPUs (AMD EPYC).", "r²SCAN+rVV10 single point of a slab in our DFT code, 3 runs (40 to 95 atoms): 44 to 404 s each on 16 vCPUs (AMD EPYC, Intel Xeon)."]}